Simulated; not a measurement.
{"formula": "BaSrIn2Sn2", "space_group": "P6_3/mmc", "property": "Mössbauer parameters", "of": {"nucleus": "119Sn"}, "method": {"name": "r²SCAN", "program": "dft", "known_error": "In our tests its isomer shifts missed 27 measured ones by 0.12 mm/s on average, and its splittings were typically a quarter off, and too large for tin(II)."}, "notes": ["The parameters are for atoms at rest. Velocities are for the γ ray of 23.87 keV. The splitting has the sign of eQVzz, for the excited level's tabulated quadrupole moment Q of −132 mb (Stone, IAEA, INDC(NDS)-0833, 2021).", "The isomer shift is against CaSnO₃ or SnO₂, from the density at the nucleus by a straight line that is fitted to the measured shifts of 27 sites. How well it ranks similar crystals hasn't been tested.", "Spin–orbit coupling is left out, which can move the gradients at and beside In and Sn. In our tests it moved some heavy elements' by next to nothing, and Bi's in Bi₂Se₃ by over half."], "caution": "The crystal's structure or ground state is in some doubt; see the notes after the results.", "structure": {"cell": {"a": 4.841, "c": 19.801}, "sites": [["Ba", "2b", 0, 0, 0.25], ["Sr", "2a", 0, 0, 0], ["In", "4f", "1/3", "2/3", 0.1472], ["Sn", "4f", "1/3", "2/3", 0.6051]], "relaxed_in": "r²SCAN", "starting_structure": "a calculated one from the Open Quantum Materials Database"}, "values": {"sites": {"Sn": {"isomer_shift_mm_per_s": 2.0, "quadrupole_splitting_mm_per_s": 0.45, "Vzz_1e21_V_per_m2": -5.47, "asymmetry": 0, "Vzz_axis": "along c"}}}, "ground_state": {"method": "r²SCAN", "program": "dft", "energy_above_hull_meV_per_atom": 30, "magnetic_order": "none"}, "notes_on_the_results": {"notes": ["By Löwdin's projections, Sn's valence shell holds 1.31 s and 2.91 p electrons, of which the p orbital along the axis of Vzz holds 1.06 electrons, and the two across it 0.92 each on average. These counts move charge from anions to cations, so they compare only between sites with like neighbours, and to about 0.03 electron. In our tests an imbalance of under 0.2 electron followed the gradient poorly. In a few test crystals an s electron was worth about +3.6 mm/s of shift, and a p electron −0.4.", "The remaining notes are on the crystal's structure and ground state.", "The crystal lies 30 meV per atom above another structure of this formula, one from OQMD in space group P6_3/mmc too but with its atoms arranged differently."]}, "run_times": {"this_property": ["r²SCAN single point with electric field gradients (12 atoms, 676 k-points): 12 s on 16 vCPUs (AMD EPYC).", "r²SCAN single point with electric field gradients (12 atoms, 300 k-points): 20 s on 4 vCPUs (AMD EPYC).", "r²SCAN single point (12 atoms, 300 k-points): 31 s on 4 vCPUs (AMD EPYC).", "Together these used 6.6 vCPU-minutes."]}}